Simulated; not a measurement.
{"step": "SiH4* + Br* → SiH3* + HBr*", "face": "Mo₅Si₃(110)", "about": "Part of a network of reactions for the thermal atomic layer deposition of Mo5Si3 on itself. The slab was cut from the crystal at rev-vdW-DF2's lattice (a = 9.661, c = 4.905 Å), and is 6.8 Å thick, with its lowest 39% of atoms held and Si outermost. In rev-vdW-DF2 it had the lowest surface energy of 18 endings of 3 low-index faces that aren't polar, each in its smallest cell, at chemical potentials midway between those of the film's equilibria with its two neighbouring solids. In rev-vdW-DF2's tests of this slab with Cl, CO and an adatom, a finer k-mesh than the energies' moved an energy of adsorption by up to 0.01 eV (0.7%), a wider cell (where the site was the same) by 0.010 eV (0.5%), and more held layers by 0.11 eV (5.8%), where the percentages are of those energies' mean size.", "method": "Plane-wave PAW DFT in our DFT code. rev-vdW-DF2 made the structures and vibrations, from starts that learned potentials proposed, and r²SCAN+rVV10, optB88-vdW and RPBE are single points on those structures. optB88-vdW is close kin to rev-vdW-DF2, so their agreement shows little, and RPBE has no dispersion, so it binds large fragments too weakly. A star marks what is adsorbed. Each fragment is alone in its cell on a clean face, where a film that grows is crowded and rough. Energies are electronic, with no zero-point energy unless they say so. The slab is Mo30Si24, with its lowest 21 atoms held, in a cell of 1.01 nm² by 22.5 Å, with a dipole correction. Its k-mesh is 2×2 shifted for structures and 3×3 for energies, which are extrapolated from a Gaussian smearing of 0.2 eV. Each energy had a search for lower electronic states. rev-vdW-DF2's also tested for a magnet, and the other methods have spin only where it found one. Wavenumbers are with the slab held still, so by the reduced mass the stretch of a bond to one of its atoms is too low, by up to about half where that atom is much the lighter. Reactants and products are each at their lowest found, and apart, from runs that aren't among those timed here. For a metal complex that any cycle doses, a whole silane, H2, O2, O3 and N2O, that is only among the forms in which it lands from the gas. Atoms count as bonded within 1.22 times the sum of their covalent radii plus 0.1 Å, and hollows of different stacking aren't told apart.", "search": "The learned potential PET-MAD began 18 scans and 40 guesses with the bonds half made, and refined the lowest, which it also tried at 24 other places. Another learned potential climbed from 32 copies of the lowest tops. DFT tried 3 of the lowest paths, and a lower one may exist. Moves between sites and conformers are taken to be faster than the step. One calculator jumped between all these structures, which is the likely cause of any warning on its trajectory's energy.", "known_errors": ["Against 15 barriers of small molecules on Ru, Rh, Ir and NiAl, derived from measurements (three are those of functionals that match molecular beams, one of them RPBE), the mean absolute error was 0.41 eV (46% of the mean size) in rev-vdW-DF2, 0.50 (55%) in r²SCAN+rVV10, 0.35 (39%) in optB88-vdW and 0.16 (18%) in RPBE. On average rev-vdW-DF2 put the 7 from the gas 0.56 eV (77%) too low, the 5 splittings on the surface 0.29 eV (31%) too low and the 3 recombinations 0.28 eV (22%) too high. In rev-vdW-DF2, 29 differences between them of over 0.2 eV (0.87 on average) were 58% off, and 86% had the right sign. So rev-vdW-DF2 missed our pass mark (0.2 eV and 25%, with differences under 50% off and 85% right in sign). RPBE met it. Trends between faces are barely tested. No measured case had a halogen, a precursor or a large ligand, or was on Mo or a silicide.", "A random 162 steps were searched again on PET-MAD alone, about three times as hard and from another seed. In rev-vdW-DF2 its top was over 0.1 eV lower (about 14% of a typical barrier) in 24, and that much higher in 11. Only 10 of the lower ones were converged saddles that lead to the products, and those were at most 0.5 eV lower.", "As a test of the program alone, VASP made r²SCAN+rVV10 single points on the same structures for 1099 steps of smaller fragments without spin. Its barriers differed from our DFT code's by a mean 0.004 eV (0.6% of their mean size), and by at most 0.03."], "outcome": "The top is a saddle that was converged on DFT's forces, with a negative curvature along its mode. DFT relaxations from its two sides gave the structures before and after it. Those could stop at 0.05 eV/Å, so either may be a shelf and no true minimum.", "top_above_the_reactants_eV": {"rev-vdW-DF2": 1.83, "r²SCAN+rVV10": 1.98, "optB88-vdW": 1.84, "RPBE": 1.65, "range": "0.33 eV, 18% of their mean size (0.15 eV without RPBE)"}, "reaction_energy_eV": {"rev-vdW-DF2": 1.3, "r²SCAN+rVV10": 1.43, "optB88-vdW": 1.25, "RPBE": 1.1, "range": "0.33 eV, 26% of their mean size (0.18 eV without RPBE)", "signs": "agree"}, "rates": {"about": "By transition-state theory, at kT/h over the highest in free energy of the top and the two sides, with no tunnelling, diffusion or count of equivalent paths. Where two fragments meet, a constant is per site, and is to be multiplied by both coverages. The adsorbate's atoms vibrate harmonically on a rigid slab, with imaginary modes and those under 50 cm⁻¹ raised to that, which understates the entropy of what is loosely bound.", "°C": [200, 300, 400], "forward": {"rev-vdW-DF2_zero_point_change_to_the_top_eV": -0.11, "rev-vdW-DF2_prefactor_over_the_top_at_300_°C_per_s": "1.9e+13", "log10_rate_constant_per_s": {"rev-vdW-DF2": [-5.1, -1.8, 0.5], "r²SCAN+rVV10": [-6.8, -3.2, -0.7], "optB88-vdW": [-5.2, -1.9, 0.4], "RPBE": [-3.2, -0.2, 1.8], "range": [3.6, 3.0, 2.5], "range_without_RPBE": [1.7, 1.4, 1.2]}}, "backward": {"rev-vdW-DF2_zero_point_change_to_the_top_eV": -0.04, "rev-vdW-DF2_prefactor_over_the_top_at_300_°C_per_s": "2.3e+12", "log10_rate_constant_per_s": {"rev-vdW-DF2": [7.2, 8.1, 8.8], "r²SCAN+rVV10": [7.0, 7.9, 8.6], "optB88-vdW": [6.6, 7.6, 8.3], "RPBE": [7.0, 8.0, 8.6], "range": [0.6, 0.5, 0.5], "range_without_RPBE": [0.6, 0.5, 0.5]}}}, "in_rev-vdW-DF2": {"apart": {"SiH4*": "Si to 2 Mo; H to 1 Mo (×2)", "Br*": "Br to 2 Mo", "HBr*": "no bond to the slab", "SiH3*": "Si to 2 Mo; H to 1 Mo"}, "along_the_path": {"before": {"eV_against_the_top_on_the_structures_mesh": -1.26, "parting_Si1–H5_Å": 1.82, "forming_H5–Br6_Å": 2.77, "bonded": "Si to 2 Mo; H to 1 Mo (×2); Br to 1 Si"}, "top": {"eV_against_the_top_on_the_structures_mesh": 0.0, "parting_Si1–H5_Å": 2.05, "forming_H5–Br6_Å": 1.67, "bonded": "Si to 2 Mo; H to 1 Mo; Br to 1 Si"}, "after": {"eV_against_the_top_on_the_structures_mesh": -0.41, "parting_Si1–H5_Å": 3.55, "forming_H5–Br6_Å": 1.47, "bonded": "Si to 2 Mo; H to 1 Mo"}}, "at_the_top": {"bonds_to_the_slab_Å": {"Si1–Mo(s)": [2.53, 2.69], "H3–Mo(s)": [1.81], "Br6–Si(s)": [2.89]}, "own_bonds_Å": {"Si1–H2": 1.5, "Si1–H3": 1.64, "Si1–H4": 1.5, "H5–Br6": 1.67}, "bader_charge_e": -0.45, "bader_charges_e": {"Si1": 1.64, "H2": -0.63, "H3": -0.55, "H4": -0.64, "H5": 0.05, "Br6": -0.31}, "work_function_eV": {"clean": 4.92, "with_it": 5.15}, "d_band_centre_of_the_bonded_atoms_when_clean_eV": -0.32, "largest_move_of_a_slab_atom_Å": 0.22, "wavenumbers_cm-1": "619i 25 49 84 162 241 277 340 474 498 590 680 762 920 1352 1579 2108 2119", "structure_Å": "Si1 0.00 0.00 1.37; H2 -0.82 0.86 2.30; H3 -1.26 -0.96 0.97; H4 0.73 -1.00 2.22; H5 1.73 1.08 1.50; Br6 2.66 1.51 2.82; Mo(s) 0.85 0.94 -0.81; Mo(s) -1.09 -1.08 -0.83; Si(s) 3.18 1.62 -0.02"}}, "run_times": ["a search for a fragment's poses with the learned potential PET-MAD (59 atoms): 253 s on 16 vCPUs (AMD EPYC).", "a search for a step's saddles with the learned potential PET-MAD (60 atoms): 1,131 s on 16 vCPUs (Intel Xeon).", "rev-vdW-DF2 search for a saddle and its ends in our DFT code, with the learned potential PET-MAD choosing the steps, 2 runs (60 atoms): 587 to 708 s each on 16 vCPUs (AMD EPYC, Intel Xeon).", "rev-vdW-DF2 relaxation of a slab in our DFT code (54 atoms): 20 s on 16 vCPUs (AMD EPYC).", "rev-vdW-DF2 single point on a slab in our DFT code, with a search for lower electronic states, 3 runs (54 to 60 atoms): 14 to 414 s each on 16 vCPUs (AMD EPYC, Intel Xeon).", "r²SCAN+rVV10 single point on a slab in our DFT code, with a search for lower electronic states, 2 runs (54 to 60 atoms): 87 to 105 s each on 16 vCPUs (Intel Xeon).", "optB88-vdW single point on a slab in our DFT code, with a search for lower electronic states, 2 runs (54 to 60 atoms): 19 to 37 s each on 16 vCPUs (AMD EPYC).", "RPBE single point on a slab in our DFT code, with a search for lower electronic states, 2 runs (54 to 60 atoms): 16 to 24 s each on 16 vCPUs (AMD EPYC).", "searches for saddles and their ends with a learned potential, and not DFT (60 atoms): 23 s on one shared H100.", "rev-vdW-DF2 force constants of an adsorbate by finite differences in our DFT code (60 atoms): 919 s on 16 vCPUs (Intel Xeon)."]}